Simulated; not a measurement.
{"formula": "Rb2ThMo3O12", "space_group": "C2/c", "property": "effective masses", "method": {"name": "r²SCAN without spin–orbit coupling or phonons, as the bare bands' conductivity masses, averaged over each edge's carriers at 300 K", "program": "The DFT code and BoltzTraP2 26.3.1"}, "notes": ["A carrier's mass is the harmonic mean over directions.", "The distance to the next band is the least at one k-point, among the states within 0.1 eV of the edge.", "Values are capped at 50 mₑ. A heavier mass is only rough, and the interpolation's noise can make it far too light.", "In reality an actinide's 5f bands are much changed by spin–orbit coupling and by correlation, which are left out, so the figures for any edge that is made of them are only a rough guide.", "Coordinates of k are in the reciprocal axes of the conventional cell.", "The remaining notes are on the crystal's structure and ground state.", "In a wide-gap oxide of Ti, V, Nb, Ta, Mo or W, the gap in r²SCAN is typically 0 to 15% below the measured edge of absorption, by our tests."], "caution": "Some of these results are doubtful; see the notes after them.", "structure": {"cell": {"a": 18.274, "b": 12.514, "c": 5.38, "beta": 104.75}, "sites": [["Rb", "8f", 0.1676, 0.122, 0.4299], ["Th", "4e", 0, 0.3754, 0.25], ["Mo", "4e", 0, 0.8476, 0.25], ["Mo", "8f", 0.1518, 0.3958, 0.8938], ["O", "8f", 0.0392, 0.2338, 0.5345], ["O", "8f", 0.0713, 0.4603, 0.6476], ["O", "8f", 0.0723, 0.072, 0.9211], ["O", "8f", 0.1056, 0.3203, 0.0951], ["O", "8f", 0.2017, 0.3071, 0.7581], ["O", "8f", 0.2148, 0.4777, 0.1068]], "relaxed_in": "r²SCAN", "starting_structure": "a measured one from the Crystallography Open Database"}, "values": {"electron_mass_mₑ": 7.1, "electron_masses_by_direction_mₑ": {"along c": 2.4, "normal to the bc plane": "over 50", "along b": "over 50"}, "electron_density_of_states_mass_mₑ": 7.2, "effective_density_of_conduction_states_at_300_K_per_cm3": 4.9e+20, "conduction_bottom_at": "Γ", "distance_to_the_next_conduction_band_eV": 0.02, "hole_mass_mₑ": 9.2, "hole_masses_by_direction_mₑ": {"along c": 3.6, "along b": 24, "normal to the bc plane": "over 50"}, "hole_density_of_states_mass_mₑ": 11, "effective_density_of_valence_states_at_300_K_per_cm3": 9.2e+20, "valence_top_at": "zone-boundary point k = (0.5, 0.5, 0)", "distance_to_the_next_valence_band_eV": 0.0}, "ground_state": {"method": "r²SCAN", "program": "dft", "energy_above_hull_meV_per_atom": 0, "magnetic_order": "none"}, "notes_on_the_results": {"notes": ["The conduction band comes within 0.02 eV of its bottom at the zone-boundary point k = (0.5, 0.5, 0) too.", "Electrons, whose edge lies at Γ: 2.43 mₑ along c, 140 normal to the bc plane and 290 along b, with a harmonic mean of 7.11. Their band comes within 0.02 eV of that edge at the zone-boundary point k = (0.5, 0.5, 0), where the gap counts as direct. Their density-of-states mass, with all bands and valleys, is 7.22 mₑ. At the edge's own wavevector, the next band lies 0.13 eV higher. Among the states within 0.1 eV of the edge, that vertical distance falls to about 0.02 eV.", "Holes, whose edge lies at the zone-boundary point k = (0.5, 0.5, 0): 3.63 mₑ along c, 23.6 along b and 130 normal to the bc plane, with a harmonic mean of 9.22. Their density-of-states mass, with all bands and valleys, is 11.0 mₑ. At the edge's own wavevector, the next band lies 0.02 eV lower. Among the states within 0.1 eV of the edge, that vertical distance falls to zero."], "on_the_method": {"known_error": "We have no test on bands as narrow as its electrons' and holes', whose masses depend strongly on the functional, and whose real carriers often hop as small polarons."}}, "run_times": {"this_property": ["r²SCAN single point with band energies, 4 runs (36 atoms, 16 k-points): from 18 s (bands at 34 k-points) to 84 s (bands at 320 k-points) on 16 vCPUs (AMD EPYC), summing to 3.7 min.", "BoltzTraP2, band interpolation and Boltzmann transport (36 atoms, 20 bands, 199 irreducible k-points): 6 s on 4 vCPUs (AMD EPYC).", "Together these used 60 vCPU-minutes."]}}